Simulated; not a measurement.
{"formula": "Cu2InAlTe4", "space_group": "I-42m", "property": "point defect", "of": {"defect": "Ni on Cu's site"}, "method": {"name": "r²SCAN+rVV10 supercell at one k-point, searched from several starting structures in PBEsol, corrected for its size, and set against HSE06's band edges", "program": "VASP 6.6.1, with our DFT code for the band edges and the permittivity, and pydefect 0.10.1 for the correction", "known_error": "Twenty-nine levels of Ti to Cu, nearly all in tetrahedral semiconductors, were 0.2 eV from measured ones on average, but both in gaps of over 3.5 eV were 0.8 too high; formation energies were 0.5 eV off for Schottky and Frenkel pairs, nearly all in halides, and a like calculation of neutral oxygen vacancies was 0.8 eV off."}, "notes": ["Charges from +3 to −1 were calculated, in a supercell of 48 atoms whose images lie 11.4 Å apart. There, at one mean-value k-point, away from Γ, VASP relaxed 22 defect structures with PBEsol, and then, with r²SCAN+rVV10, the best at each charge that the defect held. A relaxation stops, often at its first step in the second functional, once it is predicted to gain under 4 meV more in the first or 8 meV in the second, and that gain is counted. One that runs out of steps may have up to 50 meV left. The size correction (after Kumagai and Oba) uses a static permittivity of 11.5 to 12.0 by axis.", "The remaining notes are on the crystal's structure and ground state.", "r²SCAN+rVV10 puts Cu's and Ag's filled d levels too high, so such a compound's gap is typically 0.6 to 1.1 eV too narrow, and can close.", "With spin–orbit coupling a gap in r²SCAN+rVV10 is usually too narrow, so it needn't be nearer the real one than the gap without."], "caution": "Some of these results are doubtful; see the notes after them.", "values": {"host_band_gap_eV": 1.19, "stable_charges": [1, 0, -1], "further_charges_may_be_stable": true, "transition_levels": [{"charges": "+1/0", "above_valence_band_eV": 0.41, "below_conduction_band_eV": 0.78}, {"charges": "0/-1", "above_valence_band_eV": 1.1, "below_conduction_band_eV": 0.09}], "formation_energy_with_fermi_level_at_valence_band_top_eV": {"+2": 1.22, "+1": 0.29, "0": 0.7, "-1": 1.8}, "formation_energy_with_fermi_level_in_mid_gap_eV": 0.7, "growth_for_these_energies": {"favours_the_defect": "most", "chemical_potentials_from_elements_at_0_K_eV": {"Ni": -0.32, "Cu": -0.15}, "in_equilibrium_with": ["solid CuAlTe₂ from the Materials Project", "solid CuInTe₂ from the Materials Project", "solid NiAl from the Materials Project", "solid NiTe₂ from the Materials Project", "solid CuIn₅Te₈ from the Materials Project"]}, "unpaired_electrons": {"+1": 2, "0": 1, "-1": 0}, "capture_of_a_carrier": {"charge_before": 1, "captures": "electron", "zero_phonon_line_eV": 0.78, "relaxation_energy_eV": 0.08, "mean_phonon_energy_meV": null, "huang_rhys_factor": null, "classical_barrier_to_nonradiative_capture_eV": null, "emission_peak_if_radiative_eV": 0.7, "emission_width_at_300_K_eV": 0.16}}, "structure": {"cell": {"a": 6.1, "c": 12.197}, "sites": [["Cu", "4d", 0, 0.5, 0.25], ["In", "2a", 0, 0, 0], ["Al", "2b", 0, 0, 0.5], ["Te", "8i", 0.2372, 0.2372, 0.3638]], "relaxed_in": "r²SCAN+rVV10", "starting_structure": "a calculated one from the Alexandria database"}, "ground_state": {"method": "r²SCAN+rVV10", "program": "our DFT code", "energy_above_hull_meV_per_atom": 3, "magnetic_order": "none"}, "notes_on_the_results": {"notes": ["Aligned by the mean electrostatic potential, HSE06's valence-band top lies 0.45 eV below r²SCAN+rVV10's, and its conduction-band bottom 0.09 eV above r²SCAN+rVV10's, whose gap is 0.65 eV with the supercell's settings. These values leave out spin–orbit coupling, which narrows the ground state's gap by 0.16 eV. Unless it is said below, a deep level stays put while those edges move, so its depth changes by that edge's shift.", "At a charge of +1, with two unpaired electrons and 62% of the atoms' spin on one Ni, it has 4 Te at 2.55 Å, where Cu had 4 Te at 2.57 Å. At a charge of 0, with one unpaired electron and 81% of the atoms' spin on one Ni, it has 4 Te at 2.53 Å, where Cu had 4 Te at 2.57 Å. At a charge of −1, it has 4 Te at 2.47 Å, where Cu had 4 Te at 2.57 Å.", "These energies put the crystal 3 meV per atom above its competing phases of other formulas, which is within the functional's error, so it is taken as level with them, which narrows the chemical potentials' range or fixes them.", "At a charge of +1 the defect can capture an electron from the conduction-band bottom, which frees 0.78 eV. The atoms then move, by 2.1 amu^½ Å in mass-weighted distance, and give 0.08 eV to phonons, so the emission peaks at 0.70 eV. Of that relaxation, 0.02 eV is the correction for the cell's size, mostly for the ions' polarisation beyond it. The motion and its forces are only those within the cell. They relax too little within the cell for the phonons' energy to be told from noise, but by a classical estimate the band is 0.16 eV wide at half its height at 300 K. As it came, that energy is 19 meV, for a Huang–Rhys factor of 4.5, which is only for information. The two states' parabolas cross 1.4 eV up, which is the classical barrier to capture without light. Any error in HSE06's gap passes into these energies. This isn't the light of a transition within Ni's own d or f shells, which wasn't calculated. With so little relaxation the barrier can't be told from noise either. In our tests in GaN, this method's emission peaks were 0.15 to 0.9 eV too low.", "Where Ni has a partly filled d or f shell, its levels are less sure, since r²SCAN misplaces such a shell. At a charge of +2 a state with one unpaired electron lay lowest in PBEsol, but had some of its charge in a band. So the one that was kept, with three unpaired electrons, may be an excited state, and that charge more stable than it seems.", "With the Fermi level at the valence-band top, the formation energy is 2.48 eV at a charge of +3. By these runs that charge is never stable, and in a larger cell the defect may not keep it.", "At a charge of +2, where it isn't stable, the last carriers may be the band's own, which only so small a cell holds near the defect. The level (+1/0) lies inside r²SCAN's own valence band, and would leave the gap if it moved with that edge to HSE06's. The level (0/−1) lies so near the conduction-band bottom that the charge −1 may not be stable. Only the nearest neighbours are listed, so longer bonds may be left out."]}, "run_times": {"this_property": ["Our DFT code, r²SCAN single point, 2 runs (8 atoms): 9 s (75 k-points) and 13 s (200 k-points) on 4 vCPUs (AMD EPYC).", "Our DFT code, r²SCAN single point with band energies, 3 runs (8 atoms): from 9 s (5×5×5 k-mesh, bands at 7 k-points) to 28 s (5×5×5 k-mesh, bands at 70 k-points) on 4 vCPUs, summing to 46 s.", "Our DFT code, HSE06 single point with band energies (8 atoms, 75 k-points, bands at 2 k-points): 67 s on 16 vCPUs (AMD EPYC).", "Our DFT code, r²SCAN DFPT Γ-point phonons, permittivity and Born charges with their ground state (8 atoms, 200 k-points, further k-points of its own for the field's response): 75 s on 16 vCPUs (AMD EPYC).", "pydefect, finite-size charge corrections, 25 runs: 1 to 4 s each on 4 vCPUs, summing to 66 s.", "Its runs, timed or not, include those on the perfect crystal, and any on an element, but not those behind its hull of competing phases."]}}